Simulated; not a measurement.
{"formula": "Sr7Ag2Au2", "space_group": "Imm2", "property": "Mössbauer parameters", "of": {"nucleus": "197Au"}, "method": {"name": "r²SCAN", "program": "dft", "known_error": "Those of linear gold(I) were 11 to 38% too small, and those of square-planar gold(III) up to 1.9 mm/s off, most of all where the measured one is near zero."}, "notes": ["Spin–orbit coupling is left out, which can move the gradients at and beside Au. In our tests it moved some heavy elements' by next to nothing, and Bi's in Bi₂Se₃ by over half.", "The line was fitted to shifts from −1.47 to +2.45 mm/s, so one outside that range may be further off."], "values": {"sites": {"Au": {"isomer_shift_mm_per_s": null, "quadrupole_splitting_mm_per_s": 1.07, "Vzz_1e21_V_per_m2": 9.71, "asymmetry": 0.52, "Vzz_axis": "along a"}}}, "structure": {"cell": {"a": 4.391, "b": 17.118, "c": 10.594}, "sites": [["Sr", "2a", 0, 0, 0], ["Sr", "4d", 0, 0.115, 0.396], ["Sr", "4d", 0, 0.3102, 0.6047], ["Sr", "4d", 0, 0.3663, 0.2415], ["Ag", "2a", 0, 0, 0.6617], ["Ag", "2b", 0, 0.5, 0.7271], ["Au", "4d", 0, 0.2413, 0.8963]], "relaxed_in": "r²SCAN", "starting_structure": "a calculated one from the Alexandria database"}, "ground_state": {"method": "r²SCAN", "program": "dft", "energy_above_hull_meV_per_atom": 34, "magnetic_order": "none"}, "notes_on_the_results": {"notes": ["The parameters are for atoms at rest. Velocities are for the γ ray of 77.3 keV. The splitting has the sign of eQVzz, for the ground level's tabulated quadrupole moment Q of +547 mb (Stone, IAEA, INDC(NDS)-0833, 2021).", "At Au the isomer shift comes out as +6.98 mm/s.", "By Löwdin's projections in the DFT code, Au's d orbitals hold 9.69 electrons, and dxy + dx²−y² − (dxz + dyz)/2 − dz² is 0.00, with z along the axis of Vzz. These counts move charge from anions to cations, so they compare only between sites with like neighbours, and to about 0.03 electron. A positive imbalance makes Vzz more positive, but uneven p orbitals, which aren't counted, often outweigh it.", "The isomer shift is against a source in Pt, from the density at the nucleus by a straight line that is fitted to the measured shifts of 12 sites. It misses those by nearly a fifth of their range, so the shift isn't given as a value."]}, "run_times": {"this_property": ["r²SCAN single point with electric field gradients (11 atoms, 540 k-points): 4.5 min on 4 vCPUs (Intel Xeon).", "r²SCAN single point with electric field gradients on a coarser k-mesh as a check (11 atoms, 225 k-points): 96 s on 4 vCPUs (Intel Xeon).", "r²SCAN single point (11 atoms, 225 k-points): 62 s on 4 vCPUs (AMD EPYC).", "Together these used 29 vCPU-minutes."]}}